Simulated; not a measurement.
{"formula": "IrAgZn2", "space_group": "P4/mmm", "property": "orbital make-up of the electronic states", "method": {"name": "r²SCAN, with Löwdin's projections of the states", "program": "our DFT code", "known_error": "In our tests on 61 crystals, our DFT code and VASP agreed within 0.05 eV on a centre and 1 point on a share nine times in ten, but another choice of orbitals often changes a share by 10 to 60% of itself, and typically moves a centre by 0.1 eV, or by 0.3 for an early metal's d and 0.7 for a metal's p."}, "notes": ["Our DFT code projects the states on free atoms' orbitals, made orthogonal by Löwdin's method, and our own script averages over energy, so counts and shares are approximate.", "A shell's centre is the mean energy of the middle 80% of its filled states, over all its element's atoms, and its marks are the means around their 10% and 90% points. Its count includes its share of the bonds, so a formally empty shell has one too.", "In our tests against measurement (in arXiv:1505.05245 and arXiv:2007.11150), r²SCAN put the d states of Zn and Cd 1.6 to 3.2 eV too high.", "Energies are from the Fermi level, and states are counted down to −12 eV, or −17 for Zn 3d. A shell may have gaps between its marks, so its centre is a mean and needn't be a level. Weight in a distant band can pull a mark far out, and the centre too.", "Densities of states are of both spins, and are converged to about 5%, except beside narrow peaks and in dips. Those at the Fermi level are averaged over about 0.1 eV, so beside a steep edge they take in its tail.", "These states are calculated without spin–orbit coupling, which would split Ir 5d."], "caution": "Some of these results are doubtful; see the notes after them.", "structure": {"cell": {"a": 2.99, "c": 6.501}, "sites": [["Ir", "1a", 0, 0, 0], ["Ag", "1b", 0, 0, 0.5], ["Zn", "2h", 0.5, 0.5, 0.2289]], "relaxed_in": "r²SCAN", "starting_structure": "a calculated one from the Alexandria database"}, "values": {"filled_shells": {"Ir 5d": {"electrons_per_atom": 8.5, "centre_eV": -2.48, "lower_mark_eV": -5.7, "upper_mark_eV": -0.8}, "Ag 4d": {"electrons_per_atom": 9.9, "centre_eV": -5.36, "lower_mark_eV": -6.9, "upper_mark_eV": -4.2}, "Zn 3d": {"electrons_per_atom": 10.0, "centre_eV": -7.4, "lower_mark_eV": -7.8, "upper_mark_eV": -6.4}}, "states_at_the_fermi_level_per_eV_per_atom": 0.26, "mean_states_per_eV_per_atom_in_ranges_from_the_fermi_level": {"−1.5 to 0 eV": 0.65, "−0.3 to 0 eV": 0.31, "0 to 0.3 eV": 0.24, "0 to 1.5 eV": 0.25}, "shares_at_the_fermi_level_percent": {"Ir 5d": 37, "Ag 4d": 3, "Zn 3d": 2, "the rest": 57}, "states_at_the_fermi_level_per_eV_per_atom_of_its_element": {"Ir 5d": 0.38, "Ag 4d": 0.035, "Zn 3d": 0.013}}, "ground_state": {"method": "r²SCAN", "program": "our DFT code", "energy_above_hull_meV_per_atom": 61, "magnetic_order": "none"}, "notes_on_the_results": {"notes": ["Within 1.5 eV of the Fermi level the density of states, per eV and atom and averaged over about 0.1 eV, is highest (1.12) at −1.35 eV. It stays above half of that from −1.68 to −0.73 eV, which reaches beyond those 1.5 eV. Within 1.5 eV of the Fermi level it is lowest (0.20) at +0.85 eV.", "The rest of the states lies in shells that aren't named, such as most elements' outer s, or in no orbital, as between the atoms. At the Fermi level it is so large that the named shells are a poor description. Most metals' empty p shells aren't projected on, so their neighbours' counts and shares take in part of that weight."]}, "run_times": {"this_property": ["Our DFT code, r²SCAN single point with density of states (4 atoms, 864 k-points, 4,840-point k-mesh for the density of states): 25 s on 4 vCPUs (AMD EPYC)."]}}